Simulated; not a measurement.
{"formula": "Ga2GeO5", "space_group": "Cmcm", "property": "point defect", "of": {"defect": "O vacancy", "site": ["O", "8f", 0, 0.3112, 0.589]}, "method": {"name": "HSE06 supercell at one k-point, with the atoms held where r²SCAN left them after a search in PBEsol, and corrected for its size", "program": "VASP 6.6.1, with our DFT code for the band gap and the permittivities, and pydefect 0.10.1 for the correction", "known_error": "Seven anion vacancies' levels were 0.5 eV from measured ones on average."}, "notes": ["Charges from +2 to 0 were calculated, in a supercell of 80 atoms whose images lie 9.6 Å apart. There, at one mean-value k-point, away from Γ, VASP relaxed nine defect structures with PBEsol, and then, with r²SCAN, the best at each charge that the defect held. A relaxation stops, often at its first step in the second functional, once it is predicted to gain under 4 meV more in the first or 8 meV in the second, and that gain is counted. One that runs out of steps may have up to 50 meV left. The size correction (after Kumagai and Oba) uses a static permittivity of 10 to 36 by axis. Of three sites it is on the one that is lowest at a charge of +2, by 0.21 and 0.36 eV in PBEsol. Its other charges were started only there, and on another site its levels may differ.", "The remaining notes are on the crystal's structure and ground state.", "The gap in r²SCAN is typically 20 to 30% too narrow, by our tests."], "caution": "Some of these results are doubtful; see the notes after them.", "values": {"host_band_gap_eV": 4.55, "stable_charges": null, "transition_levels": [{"charges": "+2/0", "above_valence_band_eV": null, "below_conduction_band_eV": null}]}, "structure": {"cell": {"a": 3.65, "b": 9.767, "c": 9.594}, "sites": [["Ga", "8f", 0, 0.133, 0.0678], ["Ge", "4c", 0, 0.8149, 0.25], ["O", "4c", 0, 0.2566, 0.25], ["O", "8f", 0, 0.0549, 0.6157], ["O", "8f", 0, 0.3112, 0.589]], "relaxed_in": "r²SCAN", "starting_structure": "a calculated one from the Alexandria database"}, "ground_state": {"method": "r²SCAN", "program": "our DFT code", "energy_above_hull_meV_per_atom": 56, "magnetic_order": "none"}, "notes_on_the_results": {"notes": ["VASP then ran HSE06 on two of the defect's structures and on the perfect cell, with the atoms held. Those are the states that were stable in r²SCAN or might become so, and the hybrid hasn't tested any other charge. The valence-band top is the perfect cell's highest level, moved by r²SCAN's step from its k-point to the true top, and the gap of 4.5 eV is HSE06's by our DFT code.", "As the Fermi level rises through the gap, the defect's charge seems to go from +2 to 0. (+2/0) isn't settled: at a charge of +1, the search for a trapped electron found only one that has at most a quarter of its orbital on any one atom, and whose depth this method can't give. Such a carrier can still be a small polaron that one atom shares with its neighbours. By r²SCAN or r²SCAN+rVV10, with the self-interaction taken out, most that we examined had over two thirds of their orbital on seven atoms. Whatever that state's energy, the charges +2 and 0 cross 3.81 eV above the valence-band top and 0.74 eV below the conduction-band bottom. The charge of 0 may not be stable at all, since the state at a charge of +1 may lie lower. No negative state was found to be stable in the gap.", "Counting from the valence-band top, the study from r²SCAN's energies, in the same gap, has (+2/0) unsettled at 3.69 eV. Not all of that study's levels are settled.", "At a charge of +2, its 3 nearest Ga (at first 1.92 to 2.30 Å away) move about 0.2 Å outwards, and its nearest Ge (at first 1.98 Å away) moves about 0.15 Å outwards. At a charge of 0, its 3 nearest Ga (at first 1.92 to 2.30 Å away) move by up to 0.1 Å outwards and 0.3 Å inwards, and its nearest Ge (at first 1.98 Å away) moves about 0.1 Å outwards.", "No run was made at a negative charge, since the search stops where PBEsol shows no level of the defect's own for more electrons, so such a state isn't ruled out.", "The study in r²SCAN has these doubts, which the hybrid hasn't tested. A separate search, for the crystal's neutral vacancies, which our DFT code relaxed from a learned potential's guesses, found this defect lower, with a formation energy at the valence-band top of 1.47 eV at a charge of 0, though perhaps on another site. So a stable charge or a level may be missing or wrong here.", "HSE06 often makes so wide a gap too narrow, by a few tenths of an eV or, in the widest, by over 2 eV, so levels may lie further from one edge or both than is given, and one just inside the true gap may be missed."]}, "run_times": {"this_property": ["Our DFT code, r²SCAN single point (16 atoms, 81 k-points): 7 s on 4 vCPUs (AMD EPYC).", "Our DFT code, HSE06 single point with band energies (16 atoms, 30 k-points, bands at 3 k-points): 43 s on 16 vCPUs (AMD EPYC).", "Our DFT code, r²SCAN single point with band energies (16 atoms, 108 k-points, bands at 4 k-points): 9 s on 4 vCPUs (AMD EPYC).", "Our DFT code, r²SCAN DFPT Γ-point phonons, permittivity and Born charges with their ground state (16 atoms, 81 k-points, further k-points of its own for the field's response): 37 s on 16 vCPUs (AMD EPYC).", "pydefect, finite-size charge corrections, 16 runs: 2 to 8 s each on 4 vCPUs (AMD EPYC), summing to 57 s.", "Its runs, timed or not, include those on the perfect crystal, and the semilocal search for the defect's structures."]}}